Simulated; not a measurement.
{"formula": "LaPd2Ga5", "space_group": "Immm", "property": "Bader charges", "method": {"name": "r²SCAN, with Bader's analysis of the density", "program": "our DFT code", "known_error": "In our tests on over 100 crystals, our DFT code's and VASP's mean charges of an element differed by 0.01 e in the median, and by about 0.3 e at most, in perchlorates, where our DFT code's match a calculation with all the electrons."}, "notes": ["A Bader charge is not an oxidation state: in a salt it's usually smaller, and in an alloy it also counts how the atoms share the space.", "Our own script averages the atoms' charges, and gives any maximum of the density on a bond between two like atoms of a non-metal or metalloid to those atoms.", "Electrons between the atoms, as in an electride, count as an atom's unless the density has a maximum there."], "structure": {"cell": {"a": 4.156, "b": 7.099, "c": 10.016}, "sites": [["La", "2a", 0, 0, 0], ["Pd", "4j", 0.5, 0, 0.2602], ["Ga", "2d", 0.5, 0, 0.5], ["Ga", "8l", 0, 0.1906, 0.3571]], "relaxed_in": "r²SCAN", "starting_structure": "a calculated one from the Alexandria database"}, "values": {"mean_charges_e": {"La": 1.56, "Pd": -1.01, "Ga": 0.09}, "mean_basin_volumes_Å3": {"La": 22.9, "Pd": 20.6, "Ga": 16.7}}, "ground_state": {"method": "r²SCAN", "program": "our DFT code", "energy_above_hull_meV_per_atom": 54, "magnetic_order": "none"}, "run_times": {"this_property": ["Our DFT code, r²SCAN single point with Bader charges (8 atoms, 576 k-points): 40 s on 4 vCPUs (AMD EPYC)."]}}